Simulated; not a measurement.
{"formula": "SrGa4O7", "space_group": "Pmn2_1", "property": "spin–orbit splittings at the band edges", "method": {"name": "r²SCAN with spin–orbit coupling", "program": "dft", "known_error": "In our tests on 11 semiconductors with no atom heavier than tellurium, r²SCAN's split-off energies were typically 5% under the measured ones (in Carrier and Wei, arXiv:cond-mat/0403409), while its gaps are usually too narrow, and its spin splittings have had only one test against measurement (Sakano et al., arXiv:1205.3005)."}, "notes": ["The bands, and so the gap, were made self-consistent with spin–orbit coupling, with no atom moved.", "The remaining notes are on the crystal's structure and ground state.", "The gap in r²SCAN is typically 20 to 30% too narrow, by our tests."], "values": {"r²SCAN_gap_without_the_coupling_eV": 3.36, "r²SCAN_gap_with_the_coupling_eV": 3.36, "valence_top_at": "Γ", "conduction_bottom_at": "Γ", "valence_spin_splitting_meV": 0, "valence_spin_splitting_coefficient_α_eV_Å": "under 0.05", "conduction_spin_splitting_meV": 0, "conduction_spin_splitting_coefficient_α_eV_Å": "under 0.05"}, "structure": {"cell": {"a": 13.11, "b": 5.213, "c": 4.961}, "sites": [["Sr", "2a", 0, 0.1319, 0], ["Ga", "4b", 0.1172, 0.6696, 0.4585], ["Ga", "4b", 0.2486, 0.1816, 0.4442], ["O", "2a", 0, 0.8133, 0.3396], ["O", "4b", 0.1253, 0.7394, 0.8201], ["O", "4b", 0.1277, 0.3323, 0.3628], ["O", "4b", 0.2316, 0.8429, 0.317]], "relaxed_in": "r²SCAN", "starting_structure": "a calculated one from the Alexandria database"}, "ground_state": {"method": "r²SCAN", "program": "dft", "energy_above_hull_meV_per_atom": 67, "magnetic_order": "none"}, "notes_on_the_results": {"notes": ["Without the coupling, neither edge is a threefold level that lies clear of the other bands, so no split-off energy is given.", "Spins at the valence edge: the band's two branches lie within 1 meV of each other. Near Γ they have no splitting that is linear in k, or one with a coefficient under 0.05 eV Å.", "Spins at the conduction edge: the band's two branches lie within 1 meV of each other. Near Γ they have no splitting that is linear in k, or one with a coefficient under 0.05 eV Å.", "The remaining notes are on the crystal's structure and ground state.", "Another structure of this formula, a measured one (COD 2002229) in space group C2/c, lies 63 meV per atom below the crystal."]}, "run_times": {"this_property": ["r²SCAN+SOC single point with band energies (24 atoms, 32 k-points, with a search for the band edges over many further k-points): 2.7 min on 16 vCPUs (AMD EPYC)."]}}